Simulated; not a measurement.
{"formula": "Na2CoTe2F", "space_group": "P-3m1", "property": "band gap", "method": {"name": "HSE06, without phonons or spin–orbit coupling, but for the values that name the coupling", "program": "dft", "known_error": "In our tests on eight compounds of Cr, Fe, Co or Ni without moments, HSE06's gap was always wider than the measured one, by 0.5 to 2.3 eV, about as much as it lay above plain r²SCAN's."}, "notes": ["If this gap lies between the filled and the empty d levels of Co, HSE06 may overstate it, since in pyrite it sets such levels over 1 eV farther apart than GW does (Zhang and Jiang, 2021, Front. Chem. 9, 747972).", "HSE06's band edges were sought on its k-mesh, at points where the ground state's bands lie at or near their edges, and where its own levels pointed to a narrower gap. So a place that symmetry doesn't fix is usually taken from those bands, and is only rough.", "The change that spin–orbit coupling makes to the gap is from HSE06 made self-consistent with it.", "Coordinates of k are in the reciprocal axes of the conventional cell.", "The remaining notes are on the crystal's structure and ground state.", "r²SCAN puts the magnetic metals Cr, Fe and Co too low in energy beside many of their compounds, so this crystal's energy above the hull may be too high."], "caution": "Some of these results are doubtful; see the notes after them.", "values": {"band_gap_eV": 0.25, "gap_type": "indirect", "valence_top_at": "Γ", "conduction_bottom_at": "near k = (0.25, 0.25, 0.01)", "least_direct_gap_eV": 1.16, "least_direct_gap_at": "Γ", "band_gap_with_spin_orbit_eV": 0.0}, "structure": {"cell": {"a": 3.797, "c": 19.369}, "sites": [["Na", "1a", 0, 0, 0], ["Na", "1b", 0, 0, 0.5], ["Na", "2d", "1/3", "2/3", 0.1181], ["Co", "2d", "1/3", "2/3", 0.6912], ["Te", "2c", 0, 0, 0.2396], ["Te", "2d", "1/3", "2/3", 0.3781], ["F", "2d", "1/3", "2/3", 0.942]], "relaxed_in": "r²SCAN", "starting_structure": "a calculated one, made by putting other elements into a structure from the Materials Project or the Crystallography Open Database and relaxing it with the learned potential PET-OMat"}, "ground_state": {"method": "r²SCAN", "program": "dft", "energy_above_hull_meV_per_atom": 120, "band_gap_eV": 0.0, "band_gap_with_spin_orbit_eV": 0.0, "magnetic_order": "none"}, "notes_on_the_results": {"notes": ["With the coupling, any gap is under 0.05 eV.", "The remaining notes are on the crystal's structure and ground state.", "The ground state's bands, in r²SCAN, touch or overlap only slightly, and that functional can close a real gap.", "Spin–orbit coupling takes the ground state's density of states at the Fermi level from 0.15 to 0.19 per eV per atom."]}, "run_times": {"this_property": ["HSE06 single point with band energies, 2 runs (12 atoms, bands at 6 k-points): 26 s (36 k-points) and 31 s (98 k-points) on 16 vCPUs.", "HSE06 single point, 2 runs (12 atoms): 8 s (36 k-points) and 14 s (98 k-points) on 16 vCPUs (AMD EPYC).", "HSE06+SOC single point with band energies (12 atoms, 98 k-points, bands at 1 k-point): 3.0 min on 32 vCPUs (AMD EPYC).", "Together these used 2.0 vCPU-hours."]}}